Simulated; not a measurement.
{"title": "A matched pair for the selective deposition of Ru: Ru(chd)(CO)₃, with Si(nPr)(OMe)₃ as the inhibitor, on Ru(0001) and on SiO₂", "precursor": "Ru(chd)(CO)₃ [tricarbonyl(1,3-cyclohexadiene)ruthenium]", "inhibitor": "Si(nPr)(OMe)₃ [trimethoxy(propyl)silane]", "co-reactant": "H₂ [hydrogen]", "series": ["Selective deposition: each precursor, after Si(nPr)(OMe)₃ [trimethoxy(propyl)silane], on two surfaces. The first is bare Ru(0001), and the second is amorphous SiO₂ with 4.1 OH per nm²", "Selective deposition: Ru(chd)(CO)₃ [tricarbonyl(1,3-cyclohexadiene)ruthenium], after each inhibitor, on two surfaces. The first is bare Ru(0001), and the second is amorphous SiO₂ with 4.1 OH per nm²"], "method": "Plane-wave PAW DFT, on periodic slabs. Learned potentials quenched any glass and proposed the poses and paths, and r²SCAN+rVV10 refined the lowest, so it gives the structures, bond lengths and charges. The other functionals' energies are single points on those structures, with hybrids only where the slab has a gap. A lower pose or path may exist, and only a few sorts of first reaction were searched. On a layer those were up to three sorts at what is left of the surface, and one attack on the inhibitor.", "known_errors": "Such calculations failed our test of whether they predict a measured selectivity. A kinetic rule, which we fixed beforehand, turned their energies into a call of growth on one surface, on the other, or with no selectivity. It was right for 22 of 50 published cases (44%), where always saying “no selectivity” is right for 25. Of the 25 selective cases it got 6 and had 3 backwards, and it called 9 of the other 25 selective. Where all the functionals agreed it was right for 19 of 38. On 24 further cases it got 11, as does that same guess. This tests the slabs, the energies and that rule together, and says nothing of any one energy's accuracy. The simpler comparisons of rates that are given here weren't tested themselves, and neither they nor the methods' agreement should be read as a forecast of whether or where a film grows. Each surface is one small, ideal patch, which is taken to stay as it is. A rate is that of the most reactive site that was found, however scarce, so a face with few such sites can seem as reactive as one with many. Steps, grain boundaries, dirt, later reactions, the precursor's decomposition in the gas and the growth of nuclei are left out, so a ratio of first steps' rates isn't a film's selectivity. This method's transition states missed our check against measurements: r²SCAN+rVV10 put 18 of 19, mostly of small molecules on silicon and metals, lower against the gas than experiments do, and was off by 0.38 eV on average (76% of their mean size, or 3.7 decades in a rate at 250 °C), and rev-vdW-DF2 by 0.30 eV (59%). A second check judged r²SCAN+rVV10's mean errors by pass marks that we fixed beforehand. Its measurements are mostly of small molecules, and its desorptions mostly of weakly bound ones, near 200 K. The 55 free-energy barriers to desorption from metals were 22% off, mostly too high, which passes, but is no better than guessing one value for all (rev-vdW-DF2 was 30% off, mostly too low, and misses). Without Au and Ag r²SCAN+rVV10's error is 32%, which would miss. The 31 on bare oxides and graphite were 18% off, which passes (rev-vdW-DF2 was 29% off, and misses). The 20 prefactors of desorption were 1.5 decades off, mostly too high, which only just passes, but is no better than guessing one value for all. The 16 free-energy barriers to a first reaction on metals were 26% off, mostly too low, which misses (rev-vdW-DF2 was 26% off, mostly too low, and misses). The 14 free-energy barriers to a layer's decomposition on metals were 51% off, mostly too high, which misses, and is no better than guessing one value for all (rev-vdW-DF2 was 50% off, and misses). The worst was four times too high, in a perfect layer that left its fragments no free site, and 3 more layers gave no value. The 10 chances that a precursor reacts at a collision were 4.2 decades off, too high in 8, which misses, and is no better than guessing one value for all (rev-vdW-DF2 was 4.0 decades off, too high in 8, and misses). About half of those references are our estimates from the dose that saturates a face, whereas the calculation is for its best site. The 12 chances that H₂ or CH₄ reacts at a collision with a metal were 1.6 decades off, too high in 12, which passes (rev-vdW-DF2 was 1.0 decades off, too high in 10, and passes). The 43 full layers' densities were 27% off, which misses. On metals the outcome was right for 42 of 43 molecules that react on heating, and 18 of 27 that leave whole, which misses. Another 5 of its slowest cases hadn't ended. No rate was checked for a precursor of Mo, Ru or Hf, on a native oxide, or for any precursor on a layer. The SiO₂ slab isn't in its lowest form. The values here count from the slab as it was prepared, unless they say otherwise.", "definitions": "Energies are electronic ones, in eV, with no zero-point term. A binding energy, a top and a reaction energy count from the surface and the molecule apart, and are negative where they lie lower. A reaction's top is its highest saddle, or what stands in for one, and its products may lie higher still. Its barrier is that top above the whole molecule's bound state, as it's given. No barrier was searched between that state and the gas or a path's start, so the desorption barrier is taken as the binding's size. A reaction's values are those of the site where its path was followed, and its product may lie lower at another. A table of the fastest reaction's rates takes each method's own fastest at each temperature. But on a layer each reaction's way in from the gas was followed too, and gives the top where it's the harder step. A layer's loss counts from the intact layer, with any co-reactant apart. It's that of one of the better-held molecules, so a weaker one may go sooner, and the last ones later. A method that has no value for it is given r²SCAN+rVV10's in the fates. Those and the uptakes are a freshly dosed layer's, before any co-reactant. A star marks what is bound to the surface, and ·H a molecule or ligand that has taken up a hydrogen.", "rates": {"about": "Rates are by transition-state theory, from each named method's energies on r²SCAN+rVV10's structures, with a value for each temperature. The spread is the range of the methods' logarithms. rev-vdW-DF2 and optB88-vdW are close kin, so their agreement shows little. Gases are ideal, with their translation, rigid rotation, symmetry number and spin. Calculated vibrations are r²SCAN+rVV10's harmonic ones, of the whole molecule and of the surface's light atoms that it engages. A small imaginary one counts as real, and any under 50 cm⁻¹ is raised to that. Estimated vibrations come from a rule of ours, which turns a gas's rigid motions into soft vibrations and is fitted to calculated ones, so their prefactors are only typical ones. On 919 calculated states, most of them outside that fit, it misses the free energy's thermal part by 12% on average (about 13-fold in a rate at 280 °C), and by far more with bulky ligands, so it's shifted to match a like calculated state where there is one. For a bulky precursor that is bonded or reacting on an insulator's layer, that shift instead comes from fits of ours to how tightly its structure is held, made on about 4,000 calculated states. With each face left out in turn, they miss those states' thermal part by 5% on average (about threefold in a rate at 250 °C). They're less sure in the most crowded states, and at a top that is no saddle. On a conductor's layer the same fits are used, and are less sure, since they were made on insulators. They're corrected there by half of their mean miss on the clean face, for that precursor or else for others. Every site is taken to cover 0.2 nm², to match the calculated one, to ignore its neighbours and to trap each molecule that strikes it while it's empty. Desorption follows from that by detailed balance. “At once” marks a constant over kT/h, about 10¹³ s⁻¹, where this theory fails and no spread is given. A reaction's rate is how fast an unreacted site is converted for good, if that were its only reaction. A product can fall back until its by-product leaves, or until a further step uses it up, which is assumed to take a second. Only the time that a site spends unreacted is counted, unless a reaction's note says otherwise, so a rate can exceed that step's. A reaction with no barrier, whose product lies below the bound molecule, is taken straight from the gas, with no wait as that molecule, so its rate is an upper limit. A layer's group that leaves as a molecule counts as lost only once it's in the gas. An H atom that splits off an arriving molecule on a metal is assumed not to return. The rate includes the wait for a molecule, so it can't exceed the collisions, and methods that all reach that limit may still differ on the barrier. Tunnelling, other conformers and a weakly bound molecule's free gliding are left out, so the spread isn't the whole error. These are single steps on an ideal face, and not rates of growth.", "celsius": [150, 250, 350], "pressures_Pa": {"precursor": 10, "inhibitor": 100, "co-reactant": 100}}, "surfaces": {"Ru(0001)": {"is": "bare Ru(0001)", "work_function_eV": {"r²SCAN+rVV10": 5.15}}, "SiO₂": {"is": "amorphous SiO₂ with 4.1 OH per nm²", "note": "This is one patch of 1.5 nm² of one glass, whose sites differ from each other and from other patches'. It has strained small rings, and hollows about 5 Å deep.", "slab's_band_edges_from_the_vacuum_eV": {"r²SCAN+rVV10": {"highest_filled": -8.15, "lowest_empty": -1.93}, "HSE06-D3(BJ)": {"highest_filled": -9.09, "lowest_empty": -1.75}}}}, "precursor_on_the_clean_surfaces": {"Ru(0001)": {"cell": "1.01 nm², 64 atoms before the gas, 3×3 k-points and 540 eV", "whole_molecule": {"held_by": "9 bonds between its C and the face's Ru, 3 bonds between its O and the face's Ru and 3 bonds between its Ru and the face's Ru", "shortest_distances_Å": {"its C to the face's Ru": 2.13, "its O to the face's Ru": 2.13, "its Ru to the face's Ru": 2.76}, "its_most_stretched_bond": "C–O, by 9%", "bader_charge_of_the_bound_molecule_e": -1.49, "binding_energy_eV": {"r²SCAN+rVV10": -4.23, "rev-vdW-DF2": -3.58, "optB88-vdW": -3.28, "spread": "0.95 eV (22%)"}, "vibrations": "calculated", "desorption": {"log10_prefactor_per_second_at_250_C": 20.9, "log10_rate_constant_per_second": {"r²SCAN+rVV10": [-29.4, -19.8, -13.3], "rev-vdW-DF2": [-21.7, -13.5, -8.0], "optB88-vdW": [-18.2, -10.7, -5.6], "spread": [11.2, 9.1, 7.7]}}}, "fastest_reaction_by_r²SCAN+rVV10_at_250_C": {"equation": "Ru(chd)(CO)₃ → Ru(chd)(CO)₂* + CO*", "doubts": ["Some of these results are doubtful; see the notes after them."], "sort": "scission of its Ru–CO bond", "lengths_at_its_top_Å": {"Ru–C, parting": 2.95}, "bader_charge_of_the_gas's_atoms_at_its_end_e": -1.12, "reaction_energy_eV": {"r²SCAN+rVV10": -4.79, "rev-vdW-DF2": -4.15, "optB88-vdW": -3.99, "spread": "0.80 eV (17%)"}, "vibrations": "calculated", "log10_prefactor_per_second_at_250_C": 13.0, "notes_on_the_results": {"doubts": ["Its reaction energy is that of a lower form of the product, to which no way was calculated."]}}, "other_reactions": [{"equation": "Ru(chd)(CO)₃ → C₉H₇O₃Ru* + H*, by C–H scission", "doubts": ["Some of these results are doubtful; see the notes after them."], "r²SCAN+rVV10": {"reaction_energy_eV": -3.67}, "notes_on_the_results": {"doubts": ["Another proposed path, which might be lower, came to nothing in DFT."]}}]}, "SiO₂": {"whole_molecule": {"held_by": "2 hydrogen bonds between its O and the face's H", "shortest_distances_Å": {"its O to the face's H": 1.79}, "bader_charge_of_the_bound_molecule_e": 0.03, "binding_energy_eV": {"r²SCAN+rVV10": -0.96, "rev-vdW-DF2": -0.81, "optB88-vdW": -1.17, "HSE06-D3(BJ)": -1.04, "ωB97M-V": -0.96, "spread": "0.36 eV (37%)"}, "vibrations": "calculated", "desorption": {"log10_prefactor_per_second_at_250_C": 19.0, "log10_rate_constant_per_second": {"r²SCAN+rVV10": [8.9, 10.8, 12.1], "rev-vdW-DF2": [10.7, 12.3, "at once"], "optB88-vdW": [6.4, 8.8, 10.4], "HSE06-D3(BJ)": [7.9, 10.1, 11.5], "ωB97M-V": [8.9, 10.8, 12.1], "spread": [4.3, 3.5, null]}}}, "fastest_reaction_by_r²SCAN+rVV10_at_250_C": {"equation": "Ru(chd)(CO)₃ → Ru(chd)(CO)₂* + CO", "doubts": ["Some of these results are doubtful; see the notes after them."], "sort": "loss of its CO to the gas", "lengths_at_its_top_Å": {"Ru–C, parting": 3.04, "Ru–O, forming": 2.7}, "reaction_energy_with_the_by_product_in_the_gas_eV": {"r²SCAN+rVV10": 0.91, "rev-vdW-DF2": 0.96, "optB88-vdW": 0.65, "HSE06-D3(BJ)": 0.76, "ωB97M-V": 0.55, "spread": "0.41 eV (45%)"}, "the_same_with_the_product_settled_to_a_lower_form_which_the_rates_do_not_use_eV": {"r²SCAN+rVV10": 0.72, "rev-vdW-DF2": 0.78, "optB88-vdW": 0.41, "HSE06-D3(BJ)": 0.58, "ωB97M-V": 0.39, "spread": "0.39 eV (54%)"}, "desorption_barrier_of_the_by_product_eV": {"r²SCAN+rVV10": 0.13, "rev-vdW-DF2": 0.11, "optB88-vdW": 0.16, "HSE06-D3(BJ)": 0.14, "ωB97M-V": 0.12, "spread": "0.05 eV (38%)"}, "vibrations": "calculated and estimated", "log10_prefactor_per_second_at_250_C": 14.9, "notes_on_the_results": {"doubts": ["Another proposed path, which might be lower, came to nothing in DFT."]}}, "other_reactions": [{"equation": "O–H* + Ru(chd)(CO)₃ → O–Ru(CO)₃(chd·H)*", "doubts": ["Its top is the highest structure on the lowest way through all that DFT's search calculated, and may be no true saddle."], "r²SCAN+rVV10": {"reaction_energy_eV": -0.69}, "notes_on_the_results": {"doubts": ["At 250 °C its product mostly falls back."]}}]}}, "inhibitor_on_the_clean_surfaces": {"Ru(0001)": {"cell": "1.01 nm², 64 atoms before the gas, 3×3 k-points and 540 eV", "whole_molecule": {"held_by": "2 bonds between its O and the face's Ru", "shortest_distances_Å": {"its O to the face's Ru": 2.26}, "bader_charge_of_the_bound_molecule_e": -0.05, "binding_energy_eV": {"r²SCAN+rVV10": -1.86, "rev-vdW-DF2": -1.43, "optB88-vdW": -1.58, "spread": "0.43 eV (23%)"}, "vibrations": "calculated", "desorption": {"log10_prefactor_per_second_at_250_C": 20.2, "log10_rate_constant_per_second": {"r²SCAN+rVV10": [-1.2, 2.9, 5.6], "rev-vdW-DF2": [3.9, 7.0, 9.1], "optB88-vdW": [2.1, 5.6, 7.9], "spread": [5.1, 4.1, 3.5]}}}, "fastest_reaction_by_r²SCAN+rVV10_at_250_C": {"equation": "Si(nPr)(OMe)₃ → C₆H₁₅O₃Si* + H*, by C–H scission", "doubts": ["Some of these results are doubtful; see the notes after them."], "sort": "scission of one of its C–H bonds", "lengths_at_its_top_Å": {"C–H, parting": 1.5}, "bader_charge_of_the_gas's_atoms_at_its_end_e": -0.64, "reaction_energy_eV": {"r²SCAN+rVV10": -2.33, "rev-vdW-DF2": -1.81, "optB88-vdW": -1.79, "spread": "0.54 eV (23%)"}, "vibrations": "calculated and estimated", "log10_prefactor_per_second_at_250_C": 11.0, "notes_on_the_results": {"doubts": ["By r²SCAN+rVV10 at 250 °C its H could return within a second, so its rate holds only if that H is carried off.", "Its reaction energy is that of a lower form of the product, to which no way was calculated."]}}, "other_reactions": [{"equation": "Si(nPr)(OMe)₃ → Si(nPr)(OMe)₂* + OMe*", "doubts": ["Some of these results are doubtful; see the notes after them."], "r²SCAN+rVV10": {"reaction_energy_eV": -2.34}, "notes_on_the_results": {"doubts": ["At 250 °C its product mostly falls back.", "Its reaction energy is that of a lower form of the product, to which no way was calculated."]}}]}, "SiO₂": {"whole_molecule": {"held_by": "2 hydrogen bonds between its O and the face's H", "shortest_distances_Å": {"its O to the face's H": 1.68}, "bader_charge_of_the_bound_molecule_e": 0.07, "binding_energy_eV": {"r²SCAN+rVV10": -1.42, "rev-vdW-DF2": -1.36, "optB88-vdW": -1.7, "HSE06-D3(BJ)": -1.54, "ωB97M-V": -1.47, "spread": "0.34 eV (24%)"}, "vibrations": "calculated", "desorption": {"log10_prefactor_per_second_at_250_C": 20.5, "log10_rate_constant_per_second": {"r²SCAN+rVV10": [4.8, 7.8, 9.9], "rev-vdW-DF2": [5.6, 8.5, 10.4], "optB88-vdW": [1.5, 5.2, 7.6], "HSE06-D3(BJ)": [3.4, 6.7, 8.9], "ωB97M-V": [4.3, 7.4, 9.5], "spread": [4.1, 3.3, 2.8]}}}, "fastest_reaction_by_r²SCAN+rVV10_at_250_C": {"equation": "O–H* + Si(nPr)(OMe)₃ → O–Si(nPr)(OMe)₂* + MeOH", "sort": "exchange of its OMe with the face's O–H", "lengths_at_its_top_Å": {"O–H, parting": 1.36, "Si–O, parting": 1.78, "H–O, forming": 1.08, "Si–O, forming": 2.09}, "reaction_energy_with_the_by_product_in_the_gas_eV": {"r²SCAN+rVV10": -0.9, "rev-vdW-DF2": -0.85, "optB88-vdW": -1.02, "HSE06-D3(BJ)": -1.0, "ωB97M-V": -0.91, "spread": "0.17 eV (19%)"}, "desorption_barrier_of_the_by_product_eV": {"r²SCAN+rVV10": 0.4, "rev-vdW-DF2": 0.32, "optB88-vdW": 0.43, "HSE06-D3(BJ)": 0.33, "ωB97M-V": 0.39, "spread": "0.11 eV (27%)"}, "vibrations": "calculated", "log10_prefactor_per_second_at_250_C": 12.0}}}, "inhibitor_layers": {"Ru(0001)": {"form": "a layer of SiC₆H₁₅O₃ from Si(nPr)(OMe)₃, held by C–Ru and O–Ru bonds (Si(nPr)(OMe)₃ → SiC₆H₁₅O₃* + ½ H₂)", "molecules_in_the_cell": 3, "molecules_per_nm2": 1.9, "height_Å": 6.3, "bonds_to_the_face": {"C–Ru": {"for_each_molecule": 1.0, "mean_Å": 2.18}, "O–Ru": {"for_each_molecule": 2.0, "mean_Å": 2.29}}, "share_of_the_face_hidden_from_above": 0.91, "widest_opening_from_above_Å": 1.5, "widest_opening_with_one_missing_Å": 5.5, "energy_of_adding_the_first_eV": {"r²SCAN+rVV10": -1.76, "rev-vdW-DF2": -1.34, "optB88-vdW": -1.39, "spread": "0.42 eV (24%)"}, "loss_by_heat": {"equation": "C₆H₁₅O₃Si* → C₆H₁₄O₃Si + H*", "doubts": ["Some of these results are doubtful; see the notes after them."], "note": "In r²SCAN+rVV10 its top is crossed far faster than this, and the rate is set by the escape of what leaves.", "reaction_energy_with_the_by_product_adsorbed_eV": {"r²SCAN+rVV10": -0.1, "rev-vdW-DF2": -0.06, "optB88-vdW": 0.03, "spread": "0.13 eV (130%)"}, "reaction_energy_with_the_by_product_in_the_gas_eV": {"r²SCAN+rVV10": 2.07, "rev-vdW-DF2": 1.68, "optB88-vdW": 1.92, "spread": "0.39 eV (19%)"}, "vibrations": "calculated", "log10_rate_per_molecule_per_second": {"r²SCAN+rVV10": [-3.8, 1.1, 4.4], "rev-vdW-DF2": [1.3, 5.2, 7.8], "optB88-vdW": [-0.5, 3.7, 6.5], "spread": [5.1, 4.1, 3.4]}, "notes_on_the_results": {"doubts": ["The layer is crowded, in that its weakest molecule gains 0.7 eV less than a lone one in r²SCAN+rVV10. Any one molecule's loss can relieve that, so a fast loss may only thin the layer.", "Its molecules also rest on the face by a fully bonded N, O or S. Scissions at that atom weren't searched, so the layer may go far sooner than this."]}}}, "SiO₂": {"form": "a layer of SiC₅H₁₃O₂ from Si(nPr)(OMe)₃, held by Si–O bonds, in place of some of the face's H (Si(nPr)(OMe)₃ + H* → SiC₅H₁₃O₂* + CH₄O)", "molecules_in_the_cell": 4, "molecules_per_nm2": 2.8, "height_Å": 4.7, "bonds_to_the_face": {"Si–O": {"for_each_molecule": 1.0, "mean_Å": 1.64}}, "hydrogen_bonds": {"the face's O–H to its O": {"for_each_molecule": 0.2, "mean_Å": 1.66}}, "share_of_the_face_hidden_from_above": 0.97, "widest_opening_from_above_Å": 0.7, "widest_opening_with_one_missing_Å": 4.2, "face's_protons_left_in_the_cell": {"O–H": 2}, "energy_of_adding_the_first_eV": {"r²SCAN+rVV10": -0.97, "rev-vdW-DF2": -0.94, "optB88-vdW": -1.12, "HSE06-D3(BJ)": -1.1, "ωB97M-V": -1.0, "spread": "0.18 eV (19%)"}, "loss_by_heat": {"equation": "C₅H₁₃O₂Si* + H* → C₃H₈ + C₂H₆O₂Si*", "doubts": ["The step C₅H₁₃O₂Si* + H* → C₃H₈ + C₂H₆O₂Si* uses up a cell's 2 remaining acidic H, so by itself it can take at most 2 of its 4 molecules, and only thins the layer.", "Some of these results are doubtful; see the notes after them."], "reaction_energy_with_the_by_product_in_the_gas_eV": {"r²SCAN+rVV10": -0.63, "rev-vdW-DF2": -0.66, "optB88-vdW": -0.49, "HSE06-D3(BJ)": -0.66, "ωB97M-V": -0.55, "spread": "0.17 eV (27%)"}, "vibrations": "calculated", "log10_rate_per_molecule_per_second": {"r²SCAN+rVV10": [-17.2, -11.5, -7.6], "rev-vdW-DF2": [-16.5, -10.9, -7.1], "optB88-vdW": [-17.7, -11.9, -8.0], "HSE06-D3(BJ)": [-17.9, -12.1, -8.1], "ωB97M-V": [-19.4, -13.3, -9.1], "spread": [2.9, 2.4, 2.0]}, "notes_on_the_results": {"doubts": ["A stretch of its way has no located saddle, and a higher one may lie there.", "The step C₅H₁₃O₃Si* + H* → C₅H₁₄O₃Si uses up a cell's 2 remaining acidic H, so by itself it can take at most 2 of its 4 molecules, and only thins the layer.", "The layer is crowded, in that its weakest molecule gains 0.3 eV less than a lone one in r²SCAN+rVV10. Any one molecule's loss can relieve that, so a fast loss may only thin the layer."]}}, "loss_by_H₂": {"equation": "C₅H₁₃O₂Si* + H₂ → C₅H₁₄O₂Si + H*", "doubts": ["Some of these results are doubtful; see the notes after them."], "reaction_energy_with_the_by_product_in_the_gas_eV": {"r²SCAN+rVV10": 2.1, "rev-vdW-DF2": 1.87, "optB88-vdW": 2.33, "HSE06-D3(BJ)": 1.99, "ωB97M-V": 2.19, "spread": "0.46 eV (22%)"}, "vibrations": "calculated", "log10_rate_per_molecule_per_second": {"r²SCAN+rVV10": [-28.0, -22.1, -18.1], "rev-vdW-DF2": [-27.4, -21.6, -17.6], "optB88-vdW": [-28.2, -22.2, -18.2], "HSE06-D3(BJ)": [-28.0, -22.1, -18.0], "ωB97M-V": [-29.0, -22.9, -18.7], "spread": [1.6, 1.3, 1.1]}, "notes_on_the_results": {"doubts": ["This is of H₂'s binding. No bound state of the whole molecule was found.", "The layer is crowded, in that its weakest molecule gains 0.3 eV less than a lone one in r²SCAN+rVV10. Any one molecule's loss can relieve that, so a fast loss may only thin the layer."]}}, "notes_on_the_results": {"doubts": ["By r²SCAN+rVV10 this form wouldn't be taken up in 100 s at 100 Pa and then stay for a second, between 100 and 300 °C, so the layer may not form."]}}}, "precursor_on_a_full_layer": {"Ru(0001)": {"note": "These take the layer as given, though r²SCAN+rVV10 doesn't show it to stay at 250 or 350 °C.", "cell": "1.57 nm², with 175 atoms in the slab and its layer, 2×2 k-points and a cutoff of 540 eV", "whole_molecule": {"held_by": "no bond or hydrogen bond, going by distances", "shortest_distances_Å": {"its H to an inhibitor's H": 2.18}, "height_of_its_Ru_above_the_undisturbed_layer's_highest_heavy_atom_Å": 1.7, "bader_charge_of_the_bound_molecule_e": -0.01, "binding_energy_eV": {"r²SCAN+rVV10": -0.71, "rev-vdW-DF2": -0.58, "optB88-vdW": -0.83, "spread": "0.25 eV (35%)"}, "vibrations": "estimated", "desorption": {"log10_prefactor_per_second_at_250_C": 18.1, "log10_rate_constant_per_second": {"r²SCAN+rVV10": [11.0, 12.3, "at once"], "rev-vdW-DF2": [12.5, "at once", "at once"], "optB88-vdW": [9.4, 11.1, 12.2], "spread": [3.1, null, null]}}}, "other_reactions": [{"equation": "Ru(chd)(CO)₃ → C₉H₇O₃Ru* + H*, by C–H scission", "doubts": ["Its product was made from a whole precursor that had reached the metal, by moving one H atom, and no path to that form was searched.", "Some of these results are doubtful; see the notes after them."], "r²SCAN+rVV10": {"reaction_energy_eV": -1.6}, "notes_on_the_results": {"doubts": ["Its saddle wasn't followed down to the reactants and the products.", "The search moved inhibitors by up to 2.8 Å across the face, and the energies include that. No barrier to those moves was calculated, so the layer may block more than this shows."]}}, {"equation": "[C₆H₁₅O₃Si]* + Ru(chd)(CO)₃ → [C₆H₁₅O₃Si]Ru(chd)(CO)₂* + CO, where the inhibitor's group is in square brackets", "r²SCAN+rVV10": {"reaction_energy_with_the_by_product_in_the_gas_eV": 1.26}}], "notes_on_the_results": {"doubts": ["The whole precursor binds more strongly once it has entered between the inhibitors, which is listed as a reaction."]}}, "SiO₂": {"note": "These take the layer as given, though r²SCAN+rVV10 doesn't show it to stay at 150 or 250 or 350 °C.", "whole_molecule": {"held_by": "no bond or hydrogen bond, going by distances", "shortest_distances_Å": {"its H to an inhibitor's O": 2.51}, "height_of_its_Ru_above_the_undisturbed_layer's_highest_heavy_atom_Å": 2.1, "bader_charge_of_the_bound_molecule_e": -0.01, "binding_energy_eV": {"r²SCAN+rVV10": -0.6, "rev-vdW-DF2": -0.53, "optB88-vdW": -0.78, "HSE06-D3(BJ)": -0.6, "ωB97M-V": -0.66, "spread": "0.25 eV (42%)"}, "vibrations": "estimated", "desorption": {"log10_rate_constant_per_second": {"r²SCAN+rVV10": [12.2, "at once", "at once"], "rev-vdW-DF2": ["at once", "at once", "at once"], "optB88-vdW": [10.1, 11.6, 12.7], "HSE06-D3(BJ)": [12.3, "at once", "at once"], "ωB97M-V": [11.5, 12.8, "at once"]}}}, "fastest_reaction_by_r²SCAN+rVV10_at_250_C": {"equation": "[C₅H₁₃O₂Si]* + Ru(chd)(CO)₃ → [C₅H₁₃O₂Si]Ru(chd)(CO)₂* + CO, where the inhibitor's group is in square brackets", "doubts": ["Some of these results are doubtful; see the notes after them."], "sort": "an attack at a lone pair of the inhibitor's O", "lengths_at_its_top_Å": {"Ru–C, parting": 3.03, "Ru–O, forming": 2.92}, "reaction_energy_with_the_by_product_in_the_gas_eV": {"r²SCAN+rVV10": 1.24, "rev-vdW-DF2": 1.31, "optB88-vdW": 1.02, "HSE06-D3(BJ)": 1.23, "ωB97M-V": 0.87, "spread": "0.44 eV (35%)"}, "desorption_barrier_of_the_by_product_eV": {"r²SCAN+rVV10": 0.13, "rev-vdW-DF2": 0.1, "optB88-vdW": 0.18, "HSE06-D3(BJ)": 0.12, "ωB97M-V": 0.14, "spread": "0.08 eV (62%)"}, "vibrations": "estimated", "log10_prefactor_per_second_at_250_C": 12.9, "notes_on_the_results": {"doubts": ["Its saddle wasn't followed down to the reactants and the products."]}}}}, "precursor_on_a_layer_with_one_molecule_missing": {"Ru(0001)": {"note": "These take the layer as given, though r²SCAN+rVV10 doesn't show it to stay at 250 or 350 °C.", "cell": "1.57 nm², with 150 atoms in the slab and its layer, 2×2 k-points and a cutoff of 540 eV", "not_searched": ["No further reaction was searched, since in the learned potential the precursor reacts freely with the face itself."], "whole_molecule": {"held_by": "no bond or hydrogen bond, going by distances", "shortest_distances_Å": {"its C to the face's Ru": 3.07}, "height_of_its_Ru_above_the_undisturbed_layer's_highest_heavy_atom_Å": -0.2, "bader_charge_of_the_bound_molecule_e": -0.15, "binding_energy_eV": {"r²SCAN+rVV10": -1.12, "rev-vdW-DF2": -0.93, "optB88-vdW": -1.19, "spread": "0.26 eV (23%)"}, "vibrations": "estimated", "desorption": {"log10_prefactor_per_second_at_250_C": 18.1, "log10_rate_constant_per_second": {"r²SCAN+rVV10": [6.0, 8.3, 9.9], "rev-vdW-DF2": [8.4, 10.2, 11.5], "optB88-vdW": [5.2, 7.6, 9.3], "spread": [3.2, 2.6, 2.2]}}}, "fastest_reaction_by_r²SCAN+rVV10_at_250_C": {"equation": "Ru(chd)(CO)₃ → Ru(chd)(CO)₂* + CO*", "doubts": ["Some of these results are doubtful; see the notes after them."], "sort": "scission of its Ru–CO bond", "lengths_at_its_top_Å": {"Ru–C, parting": 2.62}, "reaction_energy_eV": {"r²SCAN+rVV10": -4.49, "rev-vdW-DF2": -3.83, "optB88-vdW": -3.73, "spread": "0.76 eV (17%)"}, "vibrations": "estimated", "notes_on_the_results": {"doubts": ["Its saddle wasn't followed down to the reactants and the products."]}}, "other_reactions": [{"equation": "Ru(chd)(CO)₃ → its products* (Ru–C parted)", "doubts": ["Some of these results are doubtful; see the notes after them."], "r²SCAN+rVV10": {"reaction_energy_eV": -4.39}, "notes_on_the_results": {"doubts": ["No barrier was found.", "That nothing hinders its way from the gas is the learned potential's finding alone."]}}]}, "SiO₂": {"note": "These take the layer as given, though r²SCAN+rVV10 doesn't show it to stay at 150 or 250 or 350 °C.", "whole_molecule": {"held_by": "no bond or hydrogen bond, going by distances", "shortest_distances_Å": {"its O to an inhibitor's H": 2.47}, "height_of_its_Ru_above_the_undisturbed_layer's_highest_heavy_atom_Å": 1.4, "bader_charge_of_the_bound_molecule_e": -0.01, "binding_energy_eV": {"r²SCAN+rVV10": -0.71, "rev-vdW-DF2": -0.66, "optB88-vdW": -0.98, "HSE06-D3(BJ)": -0.76, "ωB97M-V": -0.77, "spread": "0.32 eV (45%)"}, "vibrations": "estimated", "desorption": {"log10_prefactor_per_second_at_250_C": 18.1, "log10_rate_constant_per_second": {"r²SCAN+rVV10": [10.9, 12.3, "at once"], "rev-vdW-DF2": [11.5, 12.8, "at once"], "optB88-vdW": [7.8, 9.7, 11.1], "HSE06-D3(BJ)": [10.3, 11.8, 12.8], "ωB97M-V": [10.2, 11.8, 12.8], "spread": [3.7, 3.1, null]}}}, "other_reactions": [{"equation": "O–H* + Ru(chd)(CO)₃ → O–Ru(CO)₃(chd·H)*", "r²SCAN+rVV10": {"reaction_energy_eV": 0.54}, "notes_on_the_results": {"doubts": ["At 250 °C its product mostly falls back."]}}, {"equation": "[C₅H₁₃O₂Si]* + Ru(chd)(CO)₃ → [C₅H₁₃O₂Si]Ru(chd)(CO)₂* + CO, where the inhibitor's group is in square brackets", "doubts": ["Some of these results are doubtful; see the notes after them."], "r²SCAN+rVV10": {"reaction_energy_with_the_by_product_in_the_gas_eV": 0.97}, "notes_on_the_results": {"doubts": ["Its saddle wasn't followed down to the reactants and the products."]}}]}}, "comparison": {"about": "These are calculated steps on ideal slabs, and no forecast of whether or where a film grows, even where the methods agree. A rule that we built on such steps called 22 of 50 published cases of selective deposition rightly (44%), where always saying “no selectivity” gets 25. What follows comes from the same states as the rates above. The precursor's uptake is how often an empty site gains it for at least a second. Where the bound molecule stays that long, every collision is assumed to count, less any that a calculated saddle before that state turns back. Otherwise it's the collisions times the chance of its likeliest reaction that leaves its central atom there. It has a range where a product can fall back or carry that atom off, or where the whole molecule, if it ignored its neighbours, would fill most sites but leaves within a second, as the further step that uses that state up takes a second or no time. Where r²SCAN+rVV10 has a by-product leave within that second, its calculated exit is the further step, and gives no range. By our own criterion the inhibitor stays where a lone molecule takes the layer's form within 100 s at 100 Pa, and then can't return to the gas within a second. A form that loses an H to a metal, or an acidic one to a bare metallic nitride's N or a metal's adsorbed O (whose hop to the metal is assumed), stays instead unless it's over 0.2 eV uphill in free energy, with that H adsorbed or gone as H₂ at 0.1 Pa, and always where we lack the H's energy. The layer is then taken to be complete, unless heat removes one of its molecules, or takes one over the top of a scission on a metal (other than a β hydrogen's), within a second, which may only thin it, and the precursor then has no rate. Nor has it where a form that wouldn't last crosses such a top, or loses one of two fragments other than H, sooner than it returns to the gas. Otherwise, where no form stays the surface is taken to be clean, though a few molecules may still break there, and where only another form does, whose layer wasn't calculated, the precursor has no rate. A layer is full by our own cut-off on what a further molecule gains, and a missing molecule's site is as it was before the inhibitor came. Further bonds, cross-links and reactions of a molecule's leftover ligands are left out, and only a few sorts of loss were searched. A form that has given off a by-product is assumed not to return, though on a hydroxylated oxide it might, by taking a neighbouring OH's proton.", "the_inhibitor's_fate": {"Ru(0001)": {"note": "These leave out a possible way of decomposing, which wasn't searched.", "r²SCAN+rVV10": ["stays but loses a further H", "thins or decomposes", "thins or decomposes"], "rev-vdW-DF2": ["thins or decomposes", "thins or decomposes", "thins or decomposes"], "optB88-vdW": ["stays but loses a further H", "thins or decomposes", "thins or decomposes"]}, "SiO₂": {"r²SCAN+rVV10": ["reacts too slowly to stay", "reacts too slowly to stay", "reacts too slowly to stay"], "rev-vdW-DF2": ["reacts too slowly to stay", "reacts too slowly to stay", "reacts too slowly to stay"], "optB88-vdW": ["reacts too slowly to stay", "stays", "stays"], "HSE06-D3(BJ)": ["reacts too slowly to stay", "reacts too slowly to stay", "reacts too slowly to stay"], "ωB97M-V": ["reacts too slowly to stay", "reacts too slowly to stay", "reacts too slowly to stay"]}}, "log10_of_the_precursor's_uptake_on_Ru(0001)_over_that_on_SiO₂": {"without the inhibitor": {"r²SCAN+rVV10": ["4.6 to 12.4", "4.8 to 13.5", "4.9 to 12.0"], "rev-vdW-DF2": ["5.1 to 14.5", "5.2 to 14.6", "5.3 to 12.9"], "optB88-vdW": ["1.5 to 10.0", "2.3 to 10.7", "2.8 to 9.7"], "spread": [4.5, 3.9, 3.2]}}, "at_250_C": {"the inhibitor": "By r²SCAN+rVV10, on Ru(0001) the inhibitor thins or decomposes, and on SiO₂ it reacts too slowly to stay. On Ru(0001) heat removes a better-held molecule of the layer in about 10^-1 s (C₆H₁₅O₃Si* → C₆H₁₄O₃Si + H*, +2.1 eV), which may only thin it, as it's crowded. What that leaves can differ from the calculated gap. On SiO₂ the inhibitor would react in about 10^3.2 s, so a longer dose or a slightly lower barrier would leave some of it. By optB88-vdW, on SiO₂ it stays.", "without the inhibitor": "By r²SCAN+rVV10, on Ru(0001) the precursor binds by 4.2 eV and stays, and is assumed to be taken up at every collision, which is an upper limit, as any barrier on its way in is left out. On SiO₂ the precursor is taken up by reacting (Ru(chd)(CO)₃ → Ru(chd)(CO)₂* + CO), at about 10^-9 s⁻¹, or at very roughly 10^-1 s⁻¹ if the product of another path (O–H* + Ru(chd)(CO)₃ → O–Ru(CO)₃(chd·H)*), which can fall back, is used up at once. On SiO₂ that reaction may have an easier way than the one that is given, so the rate may be too low. Its calculated uptake is at least tenfold faster on Ru(0001) by all 3 methods."}}, "run_times": {"about": "Measured hours of all the calculations that this pair draws on, most of which other records share. A card is a GPU.", "programs": ["dft", "dft", "PET-MAD-S 1.6.0", "dft-python", "simple-dftd3 1.7"], "r²SCAN+rVV10": {"core_hours": 2398.85, "card_hours": 1.62}, "rev-vdW-DF2": {"core_hours": 339.79}, "optB88-vdW": {"core_hours": 355.57}, "HSE06-D3(BJ)": {"core_hours": 44.21, "card_hours": 0.19}, "ωB97M-V": {"core_hours": 96.4, "card_hours": 0.35}, "searches, and other runs": {"core_hours": 870.31, "card_hours": 0.3}}}